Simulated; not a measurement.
{"step": "BHOC(CH3)(CHC(CH3)(O))* → acac* + BH*", "abbreviations": {"acac": "acetylacetonate, C5H7O2"}, "face": "Ru(0001)", "about": "Part of a network of reactions for the thermal atomic layer deposition of Ru on itself. The slab was cut from the crystal at rev-vdW-DF2's lattice (a = 2.711, c = 4.276 Å), and is 6.4 Å thick, with its lowest 50% of atoms held. In rev-vdW-DF2's tests of this slab with Cl, CO and an adatom, a finer k-mesh than the energies' moved an energy of adsorption by up to 0.01 eV (0.5%), a wider cell (where the site was the same) by 0.01 eV (0.6%), and more held layers by 0.07 eV (3.3%), where the percentages are of those energies' mean size.", "method": "Plane-wave PAW DFT in our DFT code. rev-vdW-DF2 made the structures and vibrations, from starts that learned potentials proposed, and r²SCAN+rVV10, optB88-vdW and RPBE are single points on those structures. optB88-vdW is close kin to rev-vdW-DF2, so their agreement shows little, and RPBE has no dispersion, so it binds large fragments too weakly. A star marks what is adsorbed. Each fragment is alone in its cell on a clean face, where a film that grows is crowded and rough. Energies are electronic, with no zero-point energy unless they say so. The slab is Ru64, with its lowest 32 atoms held, in a cell of 1.02 nm² by 25 Å, with a dipole correction. Its k-mesh is 2×2 shifted for structures and 3×3 shifted for energies, which are extrapolated from a Gaussian smearing of 0.2 eV. Each energy had a search for lower electronic states. rev-vdW-DF2's also tested for a magnet, and the other methods have spin only where it found one. Wavenumbers are with the slab held still, so by the reduced mass the stretch of a bond to one of its atoms is too low, by up to about half where that atom is much the lighter. Reactants and products are each at their lowest found, and apart, from runs that aren't among those timed here. Atoms count as bonded within 1.22 times the sum of their covalent radii plus 0.1 Å, and hollows of different stacking aren't told apart.", "search": "The learned potential PET-MAD began 18 scans and 40 guesses with the bonds half made, and refined the lowest, which it also tried at 24 other places. Another learned potential climbed from 32 copies of the lowest tops. DFT tried 3 of the lowest paths, and a lower one may exist. Moves between sites and conformers are taken to be faster than the step. One calculator jumped between all these structures, which is the likely cause of any warning on its trajectory's energy.", "known_errors": ["Against 15 barriers of small molecules on Ru, Rh, Ir and NiAl, derived from measurements (three are those of functionals that match molecular beams, one of them RPBE), the mean absolute error was 0.41 eV (46% of the mean size) in rev-vdW-DF2, 0.50 (55%) in r²SCAN+rVV10, 0.35 (39%) in optB88-vdW and 0.16 (18%) in RPBE. On average rev-vdW-DF2 put the 7 from the gas 0.56 eV (77%) too low, the 5 splittings on the surface 0.29 eV (31%) too low and the 3 recombinations 0.28 eV (22%) too high. In rev-vdW-DF2, 29 differences between them of over 0.2 eV (0.87 on average) were 58% off, and 86% had the right sign. So rev-vdW-DF2 missed our pass mark (0.2 eV and 25%, with differences under 50% off and 85% right in sign). RPBE met it. Trends between faces are barely tested. No measured case had a halogen, a precursor or a large ligand, or was on Mo or a silicide.", "A random 162 steps were searched again on PET-MAD alone, about three times as hard and from another seed. In rev-vdW-DF2 its top was over 0.1 eV lower (about 14% of a typical barrier) in 24, and that much higher in 11. Only 10 of the lower ones were converged saddles that lead to the products, and those were at most 0.5 eV lower.", "As a test of the program alone, VASP made r²SCAN+rVV10 single points on the same structures for 1099 steps of smaller fragments without spin. Its barriers differed from our DFT code's by a mean 0.004 eV (0.6% of their mean size), and by at most 0.03."], "outcome": "The top is a saddle that was converged on DFT's forces, with a negative curvature along its mode. DFT relaxations from its two sides gave the structures before and after it. Those could stop at 0.05 eV/Å, so either may be a shelf and no true minimum.", "top_above_the_reactants_eV": {"rev-vdW-DF2": 1.27, "r²SCAN+rVV10": 1.23, "optB88-vdW": 1.27, "RPBE": 1.43, "range": "0.20 eV, 15% of their mean size (0.04 eV without RPBE)"}, "reaction_energy_eV": {"rev-vdW-DF2": 0.56, "r²SCAN+rVV10": 0.57, "optB88-vdW": 0.48, "RPBE": 0.56, "range": "0.09 eV, 17% of their mean size (0.09 eV without RPBE)", "signs": "agree"}, "rates": {"about": "By transition-state theory, at kT/h over the highest in free energy of the top and the two sides, with no tunnelling, diffusion or count of equivalent paths. Where two fragments meet, a constant is per site, and is to be multiplied by both coverages. The adsorbate's atoms vibrate harmonically on a rigid slab, with imaginary modes and those under 50 cm⁻¹ raised to that, which understates the entropy of what is loosely bound.", "°C": [200, 300, 400], "forward": {"rev-vdW-DF2_zero_point_change_to_the_top_eV": -0.08, "rev-vdW-DF2_prefactor_over_the_top_at_300_°C_per_s": "6.1e+12", "log10_rate_constant_per_s": {"rev-vdW-DF2": [0.1, 2.3, 3.9], "r²SCAN+rVV10": [0.4, 2.6, 4.2], "optB88-vdW": [0.1, 2.3, 3.9], "RPBE": [-1.6, 0.9, 2.7], "range": [2.0, 1.7, 1.5], "range_without_RPBE": [0.3, 0.3, 0.3]}}, "backward": {"rev-vdW-DF2_zero_point_change_to_the_top_eV": -0.07, "rev-vdW-DF2_prefactor_over_the_top_at_300_°C_per_s": "6.8e+12", "log10_rate_constant_per_s": {"rev-vdW-DF2": [6.1, 7.3, 8.1], "r²SCAN+rVV10": [6.5, 7.7, 8.4], "optB88-vdW": [5.2, 6.6, 7.5], "RPBE": [4.3, 5.8, 6.9], "range": [2.2, 1.9, 1.5], "range_without_RPBE": [1.3, 1.1, 0.9]}}}, "in_rev-vdW-DF2": {"apart": {"BHOC(CH3)(CHC(CH3)(O))*": "B to 3 Ru; H to 1 Ru; C to 1 Ru (×2); C to 2 Ru; O to 2 Ru", "BH*": "B to 3 Ru", "acac*": "C to 1 Ru (×2); O to 2 Ru (×2); C to 2 Ru"}, "along_the_path": {"before": {"eV_against_the_top_on_the_structures_mesh": -0.8, "parting_B1–O3_Å": 1.45, "bonded": "B to 3 Ru; H to 1 Ru (×2); O to 1 Ru (×2); C to 1 Ru (×4)"}, "top": {"eV_against_the_top_on_the_structures_mesh": 0.0, "parting_B1–O3_Å": 2.04, "bonded": "B to 3 Ru; O to 1 Ru (×2); C to 1 Ru (×3); H to 1 Ru"}, "after": {"eV_against_the_top_on_the_structures_mesh": -0.22, "parting_B1–O3_Å": 3.23, "bonded": "B to 3 Ru; O to 1 Ru (×2); C to 1 Ru (×2); H to 1 Ru"}}, "at_the_top": {"bonds_to_the_slab_Å": {"B1–Ru(s)": [2.09, 2.13, 2.34], "O3–Ru(s)": [2.1], "C4–Ru(s)": [2.45], "C5–Ru(s)": [2.44], "H7–Ru(s)": [1.85], "C9–Ru(s)": [2.19], "O16–Ru(s)": [2.08]}, "own_bonds_Å": {"B1–H2": 1.21, "O3–C4": 1.34, "C4–C5": 1.49, "C5–H7": 1.2, "C4–C9": 1.46, "C9–C11": 1.43, "C11–C12": 1.5, "C11–O16": 1.31}, "bader_charge_e": -0.71, "bader_charges_e": {"B1": 0.66, "O3": -1.04, "C4": 0.54, "C5": -0.07, "C9": -0.12, "C11": 0.65, "C12": -0.03, "O16": -1.08}, "work_function_eV": {"clean": 5.3, "with_it": 4.37}, "d_band_centre_of_the_bonded_atoms_when_clean_eV": -1.46, "largest_move_of_a_slab_atom_Å": 0.11, "wavenumbers_cm-1": "238i 96 105 127 132 228 239 254 271 301 320 332 347 368 383 427 457 488 509 576 585 767 779 826 903 922 956 973 1009 1117 1166 1216 1271 1293 1330 1367 1369 1395 1447 1545 1891 2480 2488 2942 2982 3046 3058 3064", "structure_Å": "B1 0.00 0.00 1.49; H2 -0.42 -0.01 2.62; O3 1.79 -0.75 2.12; C4 2.90 0.01 2.09; C5 2.80 1.43 2.53; H6 3.66 1.73 3.13; H7 2.80 2.32 1.72; H8 1.83 1.60 3.02; C9 4.14 -0.76 2.20; H10 4.03 -1.76 2.62; C11 5.44 -0.16 2.23; C12 6.61 -0.95 2.72; H13 7.51 -0.93 2.02; H14 6.37 -2.00 2.94; H15 7.03 -0.45 3.60; O16 5.63 1.13 2.08; Ru(s) -1.19 -1.00 0.04; Ru(s) 1.56 -0.98 0.05; Ru(s) 0.19 1.49 0.04; Ru(s) 2.91 1.44 0.09; Ru(s) 4.30 -0.98 0.03; Ru(s) 5.66 1.42 0.02"}}, "run_times": ["a search for a fragment's poses with the learned potential PET-MAD (80 atoms): 445 s on 16 vCPUs (AMD EPYC).", "a search for a step's saddles with the learned potential PET-MAD (80 atoms): 1,577 s on 16 vCPUs (AMD EPYC).", "rev-vdW-DF2 search for a saddle and its ends in our DFT code, with the learned potential PET-MAD choosing the steps, 2 runs (80 atoms): 1,130 to 2,406 s each on 16 vCPUs (Intel Xeon).", "rev-vdW-DF2 relaxation of a slab in our DFT code (64 atoms): 29 s on 16 vCPUs (AMD EPYC).", "rev-vdW-DF2 single point on a slab in our DFT code, with a search for lower electronic states, 3 runs (64 to 80 atoms): 18 to 586 s each on 16 vCPUs (AMD EPYC, Intel Xeon).", "r²SCAN+rVV10 single point on a slab in our DFT code, with a search for lower electronic states, 2 runs (64 to 80 atoms): 115 to 576 s each on 16 vCPUs (AMD EPYC, Intel Xeon).", "optB88-vdW single point on a slab in our DFT code, with a search for lower electronic states, 2 runs (64 to 80 atoms): 35 to 51 s each on 16 vCPUs (AMD EPYC).", "RPBE single point on a slab in our DFT code, with a search for lower electronic states, 2 runs (64 to 80 atoms): 31 to 165 s each on 16 vCPUs (AMD EPYC, Intel Xeon).", "searches for saddles and their ends with a learned potential, and not DFT (80 atoms): 25 s on one shared H100.", "rev-vdW-DF2 force constants of an adsorbate by finite differences in our DFT code, 3 runs (80 atoms): 655 to 1,767 s each on 16 vCPUs (AMD EPYC, Intel Xeon)."]}